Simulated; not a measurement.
{"formula": "NaH2PO4·2H2O", "space_group": "P2_12_12_1", "property": "a calculation that gave no result", "of": {"calculation": "Bader's analysis"}, "method": {"name": "Bader's analysis, for the crystal as relaxed in r²SCAN", "program": "dft"}, "notes": ["The remaining notes are on the crystal's structure and ground state.", "The gap in r²SCAN is typically 20 to 30% too narrow, by our tests."], "structure": {"cell": {"a": 6.548, "b": 7.183, "c": 11.259}, "sites": [["Na", "4a", 0.2175, 0.1091, 0.4216], ["H", "4a", 0.0143, 0.4347, 0.3766], ["H", "4a", 0.0159, 0.0959, 0.6518], ["H", "4a", 0.0936, 0.4713, 0.5039], ["H", "4a", 0.1244, 0.6495, 0.2556], ["H", "4a", 0.1427, 0.4709, 0.1802], ["H", "4a", 0.2252, 0.2654, 0.9669], ["P", "4a", 0.0419, 0.7839, 0.6517], ["O", "4a", 0.0236, 0.3785, 0.4554], ["O", "4a", 0.0452, 0.5453, 0.2264], ["O", "4a", 0.0528, 0.7741, 0.7847], ["O", "4a", 0.0687, 0.9872, 0.6022], ["O", "4a", 0.1823, 0.2204, 0.8846], ["O", "4a", 0.1977, 0.6653, 0.5861]], "relaxed_in": "r²SCAN", "starting_structure": "a measured one from the Crystallography Open Database"}, "ground_state": {"method": "r²SCAN", "program": "dft", "energy_above_hull_meV_per_atom": 0, "magnetic_order": "none"}, "notes_on_the_results": {"notes": ["The DFT code has no result, since this run didn't finish."]}, "run_times": {"this_calculation": ["r²SCAN single point with Bader charges, stopped by an error, 3 runs (56 atoms, 72 k-points): 2.1 to 3.2 min each on 16 vCPUs (AMD EPYC), summing to 7.7 min."]}}